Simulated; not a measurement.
{"formula": "Gd2W3O12", "space_group": "Pbcn", "property": "effective masses", "method": {"name": "r²SCAN without spin–orbit coupling or phonons, as the bare bands' conductivity masses, averaged over each edge's carriers at 300 K", "program": "The DFT code and BoltzTraP2 26.3.1", "known_error": "We have no test on magnets or on bands as narrow as its holes', whose masses depend strongly on the functional, and whose real carriers often hop as small polarons."}, "notes": ["A carrier's mass is the harmonic mean over directions.", "The distance to the next band is the least at one k-point, among the states within 0.1 eV of the edge.", "Spin–orbit coupling on its heavy atoms can change the masses markedly.", "The moments are held in their order, which a real crystal may have lost at 300 K. Another order, even of nearly the same energy, can halve or double a heavy mass.", "Coordinates of k are in the reciprocal axes of the conventional cell.", "The remaining notes are on the crystal's structure and ground state.", "In a wide-gap oxide of Ti, V, Nb, Ta, Mo or W, the gap in r²SCAN is typically 0 to 15% below the measured edge of absorption, by our tests.", "r²SCAN can choose the wrong magnetic order, or give one to a crystal that really has none."], "caution": "Some of these results are doubtful; see the notes after them.", "structure": {"cell": {"a": 14.23, "b": 10.165, "c": 10.266}, "sites": [["Gd", "8d", 0.1178, 0.2508, 0.0312], ["W", "4c", 0, 0.5254, 0.25], ["W", "8d", 0.1425, 0.1095, 0.3853], ["O", "8d", 0.0342, 0.1807, 0.433], ["O", "8d", 0.0614, 0.3741, 0.8628], ["O", "8d", 0.0816, 0.4241, 0.1661], ["O", "8d", 0.1386, 0.0628, 0.9128], ["O", "8d", 0.1607, 0.1401, 0.2169], ["O", "8d", 0.2351, 0.1801, 0.4778]], "relaxed_in": "r²SCAN", "starting_structure": "a calculated one from the Alexandria database"}, "values": {"electron_mass_mₑ": 2.5, "electron_masses_by_direction_mₑ": {"along c": 1.8, "along b": 2.0, "along a": 7.0}, "electron_density_of_states_mass_mₑ": 4.5, "effective_density_of_conduction_states_at_300_K_per_cm3": 2.4e+20, "conduction_bottom_at": "zone-boundary point k = (0, 0.5, 0)", "distance_to_the_next_conduction_band_of_its_spin_eV": 0.0, "hole_mass_mₑ": 29, "hole_masses_by_direction_mₑ": {"along c": 20, "along b": 36, "along a": 41}, "hole_density_of_states_mass_mₑ": 16, "effective_density_of_valence_states_at_300_K_per_cm3": 1.6e+21, "valence_top_at": "Γ", "distance_to_the_next_valence_band_of_its_spin_eV": 0.0}, "ground_state": {"method": "r²SCAN", "program": "dft", "energy_above_hull_meV_per_atom": 32, "magnetic_order": "antiferromagnetic", "kind_of_order_is_decided_in_this_method": false}, "notes_on_the_results": {"notes": ["Two bands of one spin meet at the conduction bottom, to within 5 meV.", "Two bands of one spin meet at the valence top, to within 5 meV.", "The conduction bottom may be gadolinium's empty 4f level, as it chiefly was in 13 of the 29 crystals with Gd and a gap over 4 eV whose edges we analysed. The electrons' masses then depend strongly on where that level falls, and in one repeat a second code's was nearly three times as heavy.", "The remaining notes are on the crystal's structure and ground state.", "The crystal lies 32 meV per atom above another structure of this formula, one from the Materials Project in space group C2/c.", "The magnetic order is undecided, since the lowest states are too close to rank with confidence."]}, "run_times": {"this_property": ["r²SCAN single point with band energies, 12 runs (68 atoms, 36 k-points, spin-polarised): from 98 s (bands at 1 k-point) to 19 min (bands at 108 k-points) on 16 vCPUs, summing to 1.7 h.", "BoltzTraP2, band interpolation and Boltzmann transport (68 atoms, 120 bands, 311 irreducible k-points): 9 s on 4 vCPUs (Intel Xeon).", "Together these used 28 vCPU-hours."]}}